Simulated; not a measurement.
{"formula": "TaNiVS4", "space_group": "Imma", "property": "electric field gradients and quadrupole couplings", "method": {"name": "r²SCAN", "program": "our DFT code", "known_error": "In our tests on 74 crystals, none a known magnet or with a U, 83 quadrupole couplings lay typically 10% from the measured ones, but small ones can be far off, and in four salts with nearly degenerate d orbitals Fe's Mössbauer splittings were mostly 1.6 to 3 times too large."}, "notes": ["The gradients are for atoms at rest. Vzz is the tensor's principal value of largest size. A coupling is the size of eQVzz/h, for the isotope's tabulated quadrupole moment Q (Stone, IAEA, INDC(NDS)-0833, 2021). A site's number counts its element's sites in the structure's order.", "Spin–orbit coupling is left out, which can move the gradients at and beside Ta. In our tests it moved some heavy elements' by next to nothing, and Bi's in Bi₂Se₃ by over half.", "The gradient at Ni is less sure than the known error says. In our repeats of gradients over 0.3 × 10²¹ V/m² that passed our other checks, our DFT code's and VASP's sizes differed by over a quarter at 17 of 48 sites of Ni and 12 of 44 of Ir, against 4% of all others.", "The gradients are those of the magnetic state, whose order, uneven filling of the orbitals or slight distortion can give a site a gradient or an asymmetry that the structure's symmetry forbids. Where it makes a site's atoms differ, the largest is given. An NQR line leaves out the hyperfine field of that order, which would split it.", "The remaining notes are on the crystal's structure and ground state.", "Without a U, r²SCAN can turn an insulating sulfide or selenide with moments into a metal, as r²SCAN did GaV₄S₈ in our tests, though most such metals had no gap in HSE06 either.", "r²SCAN can give a metal moments that are too large, or that the real one lacks, and can choose the wrong order."], "caution": "Some of these results are doubtful; see the notes after them.", "structure": {"cell": {"a": 6.981, "b": 7.204, "c": 9.62}, "sites": [["Ni", "4e", 0, 0.25, 0.6234], ["Ta", "4c", 0.25, 0.25, 0.25], ["V", "4a", 0, 0, 0], ["S", "8h", 0, -0.0059, 0.7461], ["S", "8i", 0.2359, 0.25, 0.9963]], "relaxed_in": "r²SCAN", "starting_structure": "a calculated one from the Alexandria database"}, "values": {"sites": {"Ni": {"Vzz_1e21_V_per_m2": -4.34, "asymmetry": 0.51, "isotope": "61Ni", "quadrupole_coupling_size_MHz": 17.0, "highest_NQR_line_MHz": 8.86}, "Ta": {"Vzz_1e21_V_per_m2": 9.86, "asymmetry": 0.01, "isotope": "181Ta", "quadrupole_coupling_size_MHz": 756, "highest_NQR_line_MHz": 162}, "V": {"Vzz_1e21_V_per_m2": 3.72, "asymmetry": 0.46, "Vzz_axis": "at 23° to its shortest bond (to S)", "isotope": "51V", "quadrupole_coupling_size_MHz": 4.68, "highest_NQR_line_MHz": 0.98}, "S1": {"Vzz_1e21_V_per_m2": 1.88, "asymmetry": 0.38, "isotope": "33S", "quadrupole_coupling_size_MHz": 3.16, "highest_NQR_line_MHz": 1.62}, "S2": {"Vzz_1e21_V_per_m2": 1.96, "asymmetry": 0.39, "isotope": "33S", "quadrupole_coupling_size_MHz": 3.3, "highest_NQR_line_MHz": 1.69}}}, "ground_state": {"method": "r²SCAN", "program": "our DFT code", "energy_above_hull_meV_per_atom": 56, "magnetic_order": "ferrimagnetic"}, "notes_on_the_results": {"notes": ["By Löwdin's projections, V's d orbitals hold 3.76 electrons, and dxy + dx²−y² − (dxz + dyz)/2 − dz² is +0.17, with z along the axis of Vzz. These counts move charge from anions to cations, so they compare only between sites with like neighbours, and to about 0.03 electron. A positive imbalance makes Vzz more positive, but uneven p orbitals, which aren't counted, often outweigh it.", "At Ni, Ta, S1 and S2, a coarser mesh of k-points may change the gradient by up to a quarter, or by 0.04 × 10²¹ V/m² where it is small."]}, "run_times": {"this_property": ["Our DFT code, r²SCAN single point with electric field gradients, 2 runs (14 atoms, spin-polarised): 25 s (7×7×7 k-mesh) and 99 s (9×9×9 k-mesh) on 16 vCPUs.", "Our DFT code, r²SCAN single point (14 atoms, 7×7×7 k-mesh, spin-polarised): 47 s on 16 vCPUs (Intel Xeon).", "Together these used 46 vCPU-minutes."]}}